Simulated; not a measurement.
{"step": "AlH2* + CuI* → AlH2I* + Cu*", "face": "η₂-CuAl(001)", "about": "Part of a network of reactions for the thermal atomic layer deposition of CuAl on itself. The slab was cut from the crystal at rev-vdW-DF2's lattice (a = 12.064, b = 4.085, c = 6.914 Å), and is 11.3 Å thick, with its lowest 70% of atoms held and Al and Cu outermost. That cell is monoclinic, with β = 124.9°. In rev-vdW-DF2 it had the lowest surface energy of 43 endings of 6 low-index faces that aren't polar, each in its smallest cell, at chemical potentials midway between those of the film's equilibria with its two neighbouring solids. In rev-vdW-DF2's tests of this slab with Cl, CO and an adatom, a finer k-mesh than the energies' moved an energy of adsorption by up to 0.02 eV (1.6%), a wider cell (where the site was the same) by 0.01 eV (1.1%), and more held layers by 0.05 eV (3.6%), where the percentages are of those energies' mean size. The film is taken to be this form of the crystal, though it may grow in another, or be amorphous.", "method": "Plane-wave PAW DFT in our DFT code. rev-vdW-DF2 made the structures and vibrations, from starts that learned potentials proposed, and r²SCAN+rVV10, optB88-vdW and RPBE are single points on those structures. optB88-vdW is close kin to rev-vdW-DF2, so their agreement shows little, and RPBE has no dispersion, so it binds large fragments too weakly. A star marks what is adsorbed. Each fragment is alone in its cell on a clean face, where a film that grows is crowded and rough. Energies are electronic, with no zero-point energy unless they say so. The slab is Al60Cu55, with its lowest 80 atoms held, in a cell of 1.23 nm² by 27.5 Å, with a dipole correction. Its k-mesh is 2×2 shifted for structures and 3×3 shifted for energies, which are extrapolated from a Gaussian smearing of 0.2 eV. Each energy had a search for lower electronic states. rev-vdW-DF2's also tested for a magnet, and the other methods have spin only where it found one. Wavenumbers are with the slab held still, so by the reduced mass the stretch of a bond to one of its atoms is too low, by up to about half where that atom is much the lighter. Reactants and products are each at their lowest found, and apart, from runs that aren't among those timed here. For a metal complex that any cycle doses, a whole silane, H2, O2, O3 and N2O, that is only among the forms in which it lands from the gas. Atoms count as bonded within 1.22 times the sum of their covalent radii plus 0.1 Å, and hollows of different stacking aren't told apart.", "search": "The learned potential PET-MAD began 18 scans and 40 guesses with the bonds half made, and refined the lowest, which it also tried at 24 other places. Another learned potential climbed from 32 copies of the lowest tops. DFT tried 3 of the lowest paths, and a lower one may exist. Moves between sites and conformers are taken to be faster than the step. One calculator jumped between all these structures, which is the likely cause of any warning on its trajectory's energy.", "known_errors": ["Against 15 barriers of small molecules on Ru, Rh, Ir and NiAl, derived from measurements (three are those of functionals that match molecular beams, one of them RPBE), the mean absolute error was 0.41 eV (46% of the mean size) in rev-vdW-DF2, 0.50 (55%) in r²SCAN+rVV10, 0.35 (39%) in optB88-vdW and 0.16 (18%) in RPBE. On average rev-vdW-DF2 put the 7 from the gas 0.56 eV (77%) too low, the 5 splittings on the surface 0.29 eV (31%) too low and the 3 recombinations 0.28 eV (22%) too high. In rev-vdW-DF2, 29 differences between them of over 0.2 eV (0.87 on average) were 58% off, and 86% had the right sign. So rev-vdW-DF2 missed our pass mark (0.2 eV and 25%, with differences under 50% off and 85% right in sign). RPBE met it. Trends between faces are barely tested. No measured case had a halogen, a precursor or a large ligand, or was on Mo or a silicide.", "In all 26 whole reactions that were checked against tabulated enthalpies (of metal halides, carbonyls and RuO₄), all four methods put the way from the gaseous precursor to the film too far uphill, by a mean 1.6 to 1.9 eV a molecule (47% to 57% of the mean size). Their spread doesn't show this error, and how it's shared among the steps is unknown.", "A random 162 steps were searched again on PET-MAD alone, about three times as hard and from another seed. In rev-vdW-DF2 its top was over 0.1 eV lower (about 14% of a typical barrier) in 24, and that much higher in 11. Only 10 of the lower ones were converged saddles that lead to the products, and those were at most 0.5 eV lower.", "As a test of the program alone, VASP made r²SCAN+rVV10 single points on the same structures for 1099 steps of smaller fragments without spin. Its barriers differed from our DFT code's by a mean 0.004 eV (0.6% of their mean size), and by at most 0.03."], "outcome": "The top is a saddle that was converged on DFT's forces, with a negative curvature along its mode. DFT relaxations from its two sides gave the structures before and after it. Those could stop at 0.05 eV/Å, so either may be a shelf and no true minimum. It's the highest point of a path of several stages, not all of which DFT followed.", "top_above_the_reactants_eV": {"rev-vdW-DF2": 0.5, "r²SCAN+rVV10": 0.6, "optB88-vdW": 0.47, "RPBE": 0.45, "range": "0.15 eV, 30% of their mean size (0.13 eV without RPBE)"}, "reaction_energy_eV": {"rev-vdW-DF2": 0.42, "r²SCAN+rVV10": 0.54, "optB88-vdW": 0.37, "RPBE": 0.25, "range": "0.29 eV, 73% of their mean size (0.17 eV without RPBE)", "signs": "agree"}, "rates": {"about": "By transition-state theory, at kT/h over the highest in free energy of the top and the two sides, with no tunnelling, diffusion or count of equivalent paths. Where two fragments meet, a constant is per site, and is to be multiplied by both coverages. The adsorbate's atoms vibrate harmonically on a rigid slab, with imaginary modes and those under 50 cm⁻¹ raised to that, which understates the entropy of what is loosely bound.", "°C": [200, 300, 400], "forward": {"rev-vdW-DF2_zero_point_change_to_the_top_eV": 0.01, "rev-vdW-DF2_prefactor_over_the_top_at_300_°C_per_s": "1.6e+12", "log10_rate_constant_per_s": {"rev-vdW-DF2": [6.8, 7.7, 8.4], "r²SCAN+rVV10": [5.7, 6.8, 7.6], "optB88-vdW": [7.2, 8.0, 8.7], "RPBE": [7.3, 8.2, 8.8], "range": [1.6, 1.4, 1.2], "range_without_RPBE": [1.5, 1.2, 1.1]}}, "backward": {"rev-vdW-DF2_zero_point_change_to_the_top_eV": -0.02, "rev-vdW-DF2_prefactor_over_the_top_at_300_°C_per_s": "1.9e+12", "log10_rate_constant_per_s": {"rev-vdW-DF2": [11.6, 11.7, 11.8], "r²SCAN+rVV10": [11.8, 11.9, 11.9], "optB88-vdW": [11.4, 11.6, 11.7], "RPBE": [10.3, 10.7, 10.9], "range": [1.5, 1.2, 1.0], "range_without_RPBE": [0.4, 0.3, 0.2]}}}, "in_rev-vdW-DF2": {"apart": {"AlH2*": "Al to 3 Al and 2 Cu; H to 1 Al (×2)", "CuI*": "Cu to 3 Al and 2 Cu; I to 1 Al", "AlH2I*": "Al to 3 Al and 2 Cu; H to 1 Al (×2)", "Cu*": "Cu to 3 Al and 2 Cu"}, "along_the_path": {"before": {"eV_against_the_top_on_the_structures_mesh": -0.18, "parting_Cu4–I5_Å": 2.56, "forming_Al1–I5_Å": 2.99, "bonded": "Al to 3 Al and 2 Cu; H to 1 Al (×2); Cu to 3 Al and 2 Cu"}, "top": {"eV_against_the_top_on_the_structures_mesh": 0.0, "parting_Cu4–I5_Å": 3.49, "forming_Al1–I5_Å": 2.59, "bonded": "Al to 3 Al and 2 Cu; H to 1 Al (×2); Cu to 3 Al and 2 Cu"}, "after": {"eV_against_the_top_on_the_structures_mesh": -0.1, "parting_Cu4–I5_Å": 4.89, "forming_Al1–I5_Å": 2.52, "bonded": "Al to 3 Al and 2 Cu; H to 1 Al (×2); Cu to 3 Al and 2 Cu"}}, "at_the_top": {"bonds_to_the_slab_Å": {"Al1–Cu(s)": [2.53, 2.87], "Al1–Al(s)": [2.69, 2.7, 3.05], "H2–Al(s)": [1.73], "H3–Al(s)": [1.83], "Cu4–Al(s)": [2.47, 2.53, 2.54], "Cu4–Cu(s)": [2.5, 2.53]}, "own_bonds_Å": {"Al1–H2": 1.76, "Al1–H3": 1.73, "Al1–I5": 2.59}, "bader_charge_e": -1.25, "bader_charges_e": {"Al1": 1.63, "H2": -0.84, "H3": -0.8, "Cu4": -0.59, "I5": -0.65}, "work_function_eV": {"clean": 4.09, "with_it": 4.59}, "d_band_centre_of_the_bonded_atoms_when_clean_eV": -3.7, "largest_move_of_a_slab_atom_Å": 0.37, "wavenumbers_cm-1": "27i 28 59 107 117 142 188 228 292 538 662 962 1185 1257 1376", "structure_Å": "Al1 0.00 0.00 1.63; H2 -1.43 1.03 1.63; H3 0.96 1.44 1.71; Cu4 -2.06 -3.52 1.13; I5 -0.66 -1.53 3.62; Cu(s) 0.16 0.29 -1.22; Al(s) 1.38 2.28 0.14; Cu(s) -0.93 -1.61 -0.09; Al(s) -2.06 0.70 0.06; Al(s) 1.60 -1.46 0.02; Cu(s) -2.05 -3.50 -1.37; Al(s) -3.43 -1.75 -0.05; Al(s) 0.14 -3.89 -0.10; Al(s) -3.25 -5.53 0.32"}}, "run_times": ["a search for a fragment's poses with the learned potential PET-MAD (118 atoms): 136 s on 16 vCPUs (Intel Xeon).", "a search for a step's saddles with the learned potential PET-MAD (120 atoms): 1,536 s on 16 vCPUs (Intel Xeon).", "rev-vdW-DF2 search for a saddle and its ends in our DFT code, with the learned potential PET-MAD choosing the steps, 2 runs (120 atoms): 623 to 802 s each on 16 vCPUs (AMD EPYC).", "rev-vdW-DF2 relaxation of a slab in our DFT code (115 atoms): 109 s on 16 vCPUs (Intel Xeon).", "rev-vdW-DF2 single point on a slab in our DFT code, with a search for lower electronic states, 3 runs (115 to 120 atoms): 61 to 1,399 s each on 16 vCPUs (Intel Xeon).", "r²SCAN+rVV10 single point on a slab in our DFT code, with a search for lower electronic states, 2 runs (115 to 120 atoms): 171 to 236 s each on 16 vCPUs (AMD EPYC).", "optB88-vdW single point on a slab in our DFT code, with a search for lower electronic states, 2 runs (115 to 120 atoms): 92 to 266 s each on 16 vCPUs (Intel Xeon).", "RPBE single point on a slab in our DFT code, with a search for lower electronic states, 2 runs (115 to 120 atoms): 43 to 149 s each on 16 vCPUs (AMD EPYC, Intel Xeon).", "searches for saddles and their ends with a learned potential, and not DFT (120 atoms): 12 s on one shared H100.", "rev-vdW-DF2 force constants of an adsorbate by finite differences in our DFT code (120 atoms): 792 s on 16 vCPUs (Intel Xeon)."]}